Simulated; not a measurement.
{"formula": "CaAc2ZrO6", "space_group": "P2_1/c", "property": "effective masses", "method": {"name": "r²SCAN without spin–orbit coupling or phonons, as the bare bands' conductivity masses, averaged over each edge's carriers at 300 K", "program": "The DFT code and BoltzTraP2 26.3.1"}, "notes": ["A carrier's mass is the harmonic mean over directions.", "The distance to the next band is the least at one k-point, among the states within 0.1 eV of the edge.", "Spin–orbit coupling on its heavy atoms can change the masses markedly.", "Coordinates of k are in the reciprocal axes of the conventional cell.", "The remaining notes are on the crystal's structure and ground state.", "The gap in r²SCAN is typically 20 to 30% too narrow, by our tests."], "caution": "Some of these results are doubtful; see the notes after them.", "values": {"electron_mass_mₑ": 1.7, "electron_masses_by_direction_mₑ": {"along b": 1.2, "at 9° from the normal to the ab plane": 1.4, "at 9° from a": 4.0}, "electron_density_of_states_mass_mₑ": 1.7, "effective_density_of_conduction_states_at_300_K_per_cm3": 5.6e+19, "conduction_bottom_at": "Γ", "distance_to_the_next_conduction_band_eV": 0.18, "hole_mass_mₑ": 4.1, "hole_masses_by_direction_mₑ": {"at 4° from a": 3.3, "at 4° from the normal to the ab plane": 4.3, "along b": 5.0}, "hole_density_of_states_mass_mₑ": 6.5, "effective_density_of_valence_states_at_300_K_per_cm3": 4.2e+20, "valence_top_at": "near k = (0.33, 0, −0.35)", "distance_to_the_next_valence_band_eV": 0.0}, "structure": {"cell": {"a": 5.931, "b": 6.092, "c": 10.335, "beta": 125}, "sites": [["Ca", "2a", 0, 0, 0], ["Ac", "4e", 0.2362, 0.0473, 0.7484], ["Zr", "2d", 0.5, 0, 0.5], ["O", "4e", 0.1618, 0.1894, 0.4479], ["O", "4e", 0.2523, 0.7155, 0.4398], ["O", "4e", 0.3687, 0.042, 0.2636]], "relaxed_in": "r²SCAN", "starting_structure": "a calculated one from the Alexandria database"}, "ground_state": {"method": "r²SCAN", "program": "dft", "energy_above_hull_meV_per_atom": 0, "magnetic_order": "none"}, "notes_on_the_results": {"on_the_method": {"known_error": "We have no test on bands as narrow as its holes', whose masses depend strongly on the functional, and whose real carriers often hop as small polarons, while in our tests the electrons' masses of 12 semiconductors were 8% off HSE06's."}}, "run_times": {"this_property": ["r²SCAN single point with band energies, 5 runs (20 atoms, 36 k-points): from 15 s (bands at 63 k-points) to 67 s (bands at 320 k-points) on 16 vCPUs (Intel Xeon), summing to 4.5 min.", "r²SCAN single point with band energies (20 atoms, 36 k-points, bands at 1 k-point): 14 s on 4 vCPUs (Intel Xeon).", "BoltzTraP2, band interpolation and Boltzmann transport (20 atoms, 11 bands, 573 irreducible k-points): 7 s on 4 vCPUs (AMD EPYC).", "Together these used 74 vCPU-minutes."]}}